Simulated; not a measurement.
{"material": "amorphous Si₆₁B₂₆Ba₇Ti₆ oxide", "family": "silicate glasses and oxynitrides", "design": {"base": "Si", "second": "B", "second_percent": 26, "third": "Ba", "third_percent": 7, "fourth": "Ti", "fourth_percent": 6, "nitrogen": 0}, "nominal_atomic_percent": {"B": 9.29, "Ba": 2.5, "O": 64.29, "Si": 21.79, "Ti": 2.14}, "method": "One cell of this glass, which learned potentials quenched from the melt and DFT then relaxed. One cell's values scatter about the glass's. Springs kept the hot anions from pairing. So fast a quench leaves more disorder than a real glass has, and the composition may really crystallise or unmix. VASP then calculated the cells in r²SCAN+rVV10 at one k-point, without spin. A cell counts as relaxed if no force is over 0.15 eV/Å. A learned potential proposes how the ions follow a strain or a field, and directions in which it slides are pinned. That can leave one cell's modulus a fifth too high. The moduli are Voigt's averages, an upper bound. Neighbours are counted within 1.32 times the cation's usual distance to its three nearest anions, and their means are over the cations. The mean bond length averages each kind of bond's median. The formation energy is from the elements' crystals and molecules, whose runs had their own cutoff and k-meshes, with no correction. The electrons' responses are plain r²SCAN's. The spectrum is of independent electrons on a finer mesh, with the empty bands raised by HSE06's shift. Tauc's line is fitted where α is 30,000 to 100,000 per cm, and no gap is given where it ends well below the cells' lowest transitions. The index is at 633 nm, from ε∞ in a finite field, with that spectrum's dispersion.", "check_against_measurements": {"summary": "Against measurements on dense films and bulk glasses of oxides and oxynitrides, this method's mean error, and its root-mean-square error in a change, were: density 1% low and 5% (45 cases); Young's modulus 18% low and 21% (29 cases); index 1% high and 3% (34 cases); dielectric constant κ 3% low and 37% (76 cases); Tauc gap 13% low and 23% (31 cases, and 1 with no value). Over amorphous materials of all sorts, they were 1% high and 2% for 50 bond lengths, and 1% high and 13% for 53 coordination numbers. No formation energy or thermal conductivity was compared.", "properties": {"density": {"bar": "met", "least_change_taken_as_resolved": "12%"}, "Young's modulus": {"bar": "missed, with an error in a change of 21% (23% among films), against a bar of 11% and 64% for predicting no change", "least_change_taken_as_resolved": "26%"}, "refractive index": {"bar": "missed, with an error in a change of 4.1% among films, against a bar of 3.5% and 19% for predicting no change", "least_change_taken_as_resolved": "7%"}, "dielectric constant κ": {"bar": "missed, with an error in a change of 37% (45% among films), against a bar of 15% and 90% for predicting no change", "least_change_taken_as_resolved": "57%"}, "Tauc gap": {"bar": "missed, with an error in a change of 23%, against a bar of 9% and 39% for predicting no change", "least_change_taken_as_resolved": "26%"}, "mean bond length": {"bar": "missed, with an error in a change of 2.7% among films, against a bar of 2% and 22% for predicting no change", "least_change_taken_as_resolved": "4%"}, "mean coordination number": {"bar": "missed, with an error in a change of 13% (15% among films), against a bar of 10% and 69% for predicting no change", "least_change_taken_as_resolved": "17%"}}}, "atoms_in_the_cell": {"B": 10, "Ba": 3, "O": 66, "Si": 22, "Ti": 2}, "density_g_per_cm3": 2.559, "youngs_modulus_gpa": 50.062, "mean_coordination": 4.027, "mean_bond_length_angstrom": 1.76, "formation_energy_ev_per_atom": -2.916, "static_dielectric_constant": 5.015, "refractive_index": 1.533, "tauc_gap_ev": 4.376, "bulk_modulus_gpa": 35.49, "shear_modulus_gpa": 19.789, "electronic_dielectric_constant": 2.318, "hse06_gap_between_levels_at_gamma_ev": 4.205, "failures": [], "structure_from_the_learned_potential": {"cubic_cell_side_angstrom": 11.391, "positions_angstrom": {"B": [[8.803, 11.335, 2.38], [2.047, 9.448, 10.657], [11.352, 3.981, 8.22], [3.157, 2.394, 2.363], [6.283, 8.326, 1.418], [0.784, 8.011, 4.602], [7.189, 1.05, 9.556], [4.768, 6.999, 8.137], [6.16, 4.325, 7.142], [4.992, 2.286, 6.478]], "Ba": [[4.391, 8.167, 4.801], [7.579, 6.255, 10.279], [2.373, 5.01, 5.998]], "O": [[6.141, 1.847, 9.916], [3.719, 1.773, 6.373], [0.14, 5.322, 7.631], [1.431, 3.196, 10.97], [1.411, 6.031, 1.808], [3.974, 5.541, 1.221], [10.601, 7.229, 0.837], [10.172, 8.881, 10.047], [7.478, 7.841, 1.028], [11.138, 10.589, 8.232], [1.599, 0.827, 9.349], [8.395, 1.231, 10.122], [3.121, 9.911, 11.361], [0.508, 1.845, 5.396], [0.427, 6.684, 5.016], [6.035, 7.836, 2.697], [0.235, 6.71, 9.875], [8.253, 0.628, 3.457], [5.168, 3.646, 6.429], [1.958, 8.487, 4.89], [9.434, 10.156, 2.553], [3.885, 10.213, 2.532], [4.122, 6.703, 7.084], [5.916, 3.842, 2.066], [9.245, 6.38, 8.62], [10.849, 4.62, 0.726], [3.218, 7.89, 1.814], [6.89, 10.276, 6.296], [8.728, 0.496, 1.139], [8.761, 7.748, 3.28], [1.955, 2.812, 2.888], [6.257, 4.101, 8.505], [2.035, 11.108, 7.034], [8.835, 9.372, 7.773], [11.152, 4.18, 5.025], [5.38, 4.171, 10.933], [1.596, 0.093, 3.312], [5.436, 7.253, 9.154], [3.676, 10.981, 4.948], [10.525, 3.117, 7.423], [3.664, 2.935, 1.227], [1.098, 8.771, 11.348], [8.17, 3.328, 3.293], [10.445, 2.172, 0.018], [7.009, 0.066, 8.629], [9.28, 5.934, 5.458], [4.626, 10.882, 7.379], [10.456, 5.677, 3.016], [11.1, 7.991, 7.701], [6.092, 1.479, 6.628], [6.967, 5.222, 6.571], [10.789, 4.029, 9.543], [1.368, 3.427, 8.172], [11.208, 8.666, 3.822], [8.057, 3.094, 0.67], [7.421, 7.744, 6.117], [10.433, 1.926, 3.016], [3.279, 6.012, 3.751], [3.846, 1.382, 2.986], [9.127, 9.541, 5.14], [7.041, 6.093, 4.077], [5.394, 9.068, 0.722], [7.846, 5.53, 1.75], [3.928, 2.898, 9.134], [1.963, 9.661, 9.308], [9.271, 2.243, 5.355]], "Si": [[10.305, 9.206, 8.432], [4.712, 4.143, 1.035], [11.232, 3.539, 10.995], [6.182, 11.351, 7.256], [7.504, 6.924, 2.648], [7.699, 6.235, 5.532], [8.902, 1.775, 0.174], [10.802, 6.527, 8.437], [8.982, 2.033, 3.786], [11.211, 5.915, 1.607], [1.314, 10.897, 8.478], [2.952, 6.33, 2.235], [3.857, 9.235, 1.234], [8.12, 9.2, 6.343], [3.453, 0.142, 6.457], [10.625, 5.67, 4.616], [5.406, 3.236, 9.613], [9.654, 9.016, 3.692], [10.681, 2.851, 5.886], [3.207, 11.345, 3.431], [7.524, 3.954, 1.961], [11.203, 7.904, 10.873]], "Ti": [[2.158, 2.542, 9.457], [0.725, 1.66, 3.611]]}}, "structure_relaxed_by_dft": {"cubic_cell_side_angstrom": 11.41, "positions_angstrom": {"B": [[8.849, 11.352, 2.38], [2.02, 9.516, 10.71], [11.375, 4.02, 8.241], [3.199, 2.284, 2.29], [6.268, 8.306, 1.403], [0.8, 8.012, 4.604], [7.207, 1.06, 9.551], [4.801, 6.934, 8.193], [6.186, 4.35, 7.156], [5.02, 2.308, 6.461]], "Ba": [[4.414, 8.159, 4.815], [7.631, 6.179, 10.322], [2.381, 5.047, 6.04]], "O": [[6.146, 1.854, 9.887], [3.743, 1.795, 6.363], [0.118, 5.365, 7.643], [1.409, 3.288, 11.012], [1.37, 6.01, 1.804], [3.911, 5.425, 1.246], [10.594, 7.27, 0.844], [10.167, 8.932, 10.055], [7.462, 7.81, 1.01], [11.148, 10.651, 8.25], [1.536, 0.915, 9.388], [8.401, 1.241, 10.148], [3.09, 9.951, 0.032], [0.575, 1.878, 5.373], [0.441, 6.687, 5.033], [6.022, 7.803, 2.687], [0.188, 6.752, 9.89], [8.287, 0.623, 3.46], [5.199, 3.67, 6.434], [1.968, 8.506, 4.901], [9.491, 10.177, 2.555], [3.833, 10.091, 2.614], [4.181, 6.692, 7.108], [5.921, 3.821, 2.098], [9.229, 6.436, 8.597], [10.782, 4.666, 0.71], [3.212, 7.815, 1.716], [6.908, 10.312, 6.268], [8.767, 0.492, 1.139], [8.748, 7.783, 3.262], [2.006, 2.748, 2.803], [6.269, 4.126, 8.52], [2.048, 11.188, 7.093], [8.853, 9.433, 7.761], [11.169, 4.192, 5.017], [5.432, 4.168, 10.969], [1.57, 0.062, 3.321], [5.445, 7.13, 9.241], [3.647, 10.988, 4.981], [10.605, 3.118, 7.422], [3.75, 2.8, 1.152], [1.06, 8.818, 11.367], [8.193, 3.319, 3.323], [10.459, 2.199, 0.013], [7.042, 0.083, 8.61], [9.308, 5.965, 5.474], [4.651, 10.936, 7.392], [10.449, 5.712, 3.027], [11.108, 8.042, 7.717], [6.121, 1.498, 6.603], [7.002, 5.248, 6.593], [10.777, 4.06, 9.553], [1.391, 3.513, 8.233], [11.228, 8.629, 3.805], [8.065, 3.08, 0.697], [7.444, 7.778, 6.125], [10.465, 1.926, 3.01], [3.243, 6.035, 3.757], [3.857, 1.255, 2.922], [9.166, 9.551, 5.132], [7.065, 6.108, 4.101], [5.379, 9.076, 0.736], [7.85, 5.515, 1.777], [3.932, 2.956, 9.159], [1.955, 9.77, 9.366], [9.335, 2.22, 5.369]], "Si": [[10.311, 9.266, 8.44], [4.73, 4.079, 1.035], [11.217, 3.582, 11.015], [6.213, 11.393, 7.24], [7.505, 6.921, 2.652], [7.726, 6.262, 5.558], [8.922, 1.771, 0.176], [10.79, 6.574, 8.436], [9.022, 2.024, 3.8], [11.187, 5.942, 1.607], [1.295, 10.989, 8.522], [2.918, 6.29, 2.224], [3.838, 9.204, 1.25], [8.143, 9.24, 6.331], [3.461, 0.166, 6.481], [10.646, 5.689, 4.626], [5.424, 3.255, 9.628], [9.683, 9.019, 3.679], [10.745, 2.851, 5.881], [3.178, 11.285, 3.453], [7.532, 3.936, 1.991], [11.185, 7.951, 10.894]], "Ti": [[2.163, 2.611, 9.518], [0.752, 1.662, 3.585]]}}, "run_times": ["melt and quench on the learned potential PET-MAD-S 1.6 (with VASP's single points, to correct its pressure), 6 runs (98 to 103 atoms): 6,328 to 7,019 s each on 4 vCPUs (AMD EPYC).", "r²SCAN+rVV10 relaxation in VASP, 6 runs (98 to 103 atoms): 583 to 1,561 s each on 16 vCPUs (AMD EPYC, Intel Xeon).", "r²SCAN response to a field in VASP, 4 runs (98 to 103 atoms): 1,439 to 1,794 s each on 16 vCPUs (AMD EPYC).", "r²SCAN response to a field in VASP (again, by damped steps, as the Born charges had missed their sum rule), 3 runs (98 to 103 atoms): 1,542 to 2,650 s each on 16 vCPUs (AMD EPYC, Intel Xeon).", "r²SCAN+rVV10 force constants in VASP, 4 runs (98 to 103 atoms): 673 to 883 s each on 16 vCPUs (AMD EPYC).", "r²SCAN+rVV10 elastic constants in VASP, 6 runs (98 to 103 atoms): 600 to 1,398 s each on 16 vCPUs (AMD EPYC, Intel Xeon).", "HSE06 levels in VASP, 4 runs (98 to 103 atoms): 199 to 258 s each on 16 vCPUs (AMD EPYC, Intel Xeon).", "r²SCAN optical spectrum in VASP, 4 runs (98 to 103 atoms): 370 to 864 s each on 16 vCPUs (AMD EPYC, Intel Xeon)."]}